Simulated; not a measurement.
{"formula": "La2NiPt3Sn4", "space_group": "P-4m2", "property": "relaxed structure and formation energy", "method": {"name": "r²SCAN", "program": "our DFT code", "known_error": "On alloys and other crystals with few anions or none in our tests, it missed measured formation enthalpies by 0.05 eV per atom and volumes by 1.5% on average. Its competing phases and elements may have used any of our builds. Put on one zero, their energies agreed within 0.13 meV per atom in nine of ten, but about one magnetic run in fifty ended in another state."}, "notes": ["A learned potential took the relaxation's first steps, and DFT finished it. No distortion of lower symmetry was looked for, except any that an order of spins or orbitals brings, so the crystal may be unstable against one.", "The values with spin–orbit coupling rest on a further run, with no atom moved. All the others leave it out. In our tests on six compounds, our DFT code and VASP differed by 0.01 eV per atom on average in the coupling's effect on the formation energy.", "The hull is built from a list of measured and predicted phases of these elements, in the same method. Most of those were relaxed by a learned potential and then loosely by DFT, which in a few left the potential's cell as it was.", "In our tests the cohesive energies of 22 transition metals missed by 0.4 eV per atom on average, and a compound carries its elements' errors in proportion.", "The states at the Fermi level are averaged over about 0.1 eV.", "A label such as Pt1 counts that element's sites, in the structure's order.", "The formation energy is relative to double hcp La, ferromagnetic fcc Ni, fcc Pt and grey Sn.", "Our list of phases has no other structure of this formula, so none was compared.", "r²SCAN puts grey tin, the reference for Sn, about 0.1 eV per atom too far below white tin, the metal (against the real difference in Mehl et al., arXiv:2010.07168). So a metal's formation energy can be about 0.1 eV too high for each Sn atom, as our fit to measured intermetallics also finds, with a wide scatter. That changes its energy above the hull only where elemental Sn is a competing phase."], "structure": {"cell": {"a": 4.578, "c": 10.624}, "sites": [["La", "2g", 0, 0.5, 0.2407], ["Ni", "1a", 0, 0, 0], ["Pt", "1b", 0.5, 0.5, 0], ["Pt", "2g", 0, 0.5, 0.6313], ["Sn", "1c", 0.5, 0.5, 0.5], ["Sn", "1d", 0, 0, 0.5], ["Sn", "2g", 0, 0.5, 0.8791]], "relaxed_in": "r²SCAN", "before_relaxation": {"source": "a calculated one from the Alexandria database", "space_group": "P-4m2", "cell": {"a": 4.608, "c": 10.716}, "sites": [["La", "2g", 0, 0.5, 0.238], ["Ni", "1a", 0, 0, 0], ["Pt", "1b", 0.5, 0.5, 0], ["Pt", "2g", 0, 0.5, 0.6328], ["Sn", "1c", 0.5, 0.5, 0.5], ["Sn", "1d", 0, 0, 0.5], ["Sn", "2g", 0, 0.5, 0.8785]]}}, "values": {"formation_energy_eV_per_atom": -0.876, "energy_above_hull_meV_per_atom": 19, "cohesive_energy_eV_per_atom": 5.14, "band_gap_eV": 0.0, "states_at_fermi_level_per_eV_per_atom": 0.57, "unenhanced_sommerfeld_coefficient_mJ_per_K2_per_mol_of_atoms": 1.35, "density_g_per_cm3": 10.41, "volume_Å3_per_atom": 22.27, "magnetic_order": "none", "formation_energy_with_spin_orbit_eV_per_atom": -0.861, "band_gap_with_spin_orbit_eV": 0.0, "states_at_fermi_level_with_spin_orbit_per_eV_per_atom": 0.57, "dimensions_of_bonding": 3, "is_polar": false, "nearest_neighbours_Å": {"Ni–Sn": 2.62, "Pt–Sn": 2.62, "La–Ni": 3.43}, "neighbours": {"La": "2 Ni at 3.43 Å, 6 Pt (2 at 3.43 and 4 at 3.51 Å) and 8 Sn (4 at 3.48 and 4 at 3.58 Å) [1 more Sn at 3.84 Å]", "Ni": "4 Sn at 2.62 Å, 4 Pt at 3.24 Å and 4 La at 3.43 Å", "Pt1": "4 Sn at 2.62 Å, 4 Ni at 3.24 Å and 4 La at 3.43 Å", "Pt2": "5 Sn (1 at 2.63 and 4 at 2.68 Å) and 4 La at 3.51 Å", "Sn1 and Sn2": "4 Pt at 2.68 Å, 4 Sn at 3.24 Å and 4 La at 3.58 Å [distorted cuboctahedron]", "Sn3": "2 Ni at 2.62 Å, 3 Pt (2 at 2.62 and 1 at 2.63 Å) and 4 La at 3.48 Å [1 more La at 3.84 Å]"}, "lowest_mixture_of_other_formulas": [{"formula": "LaPt2Sn2", "space_group": "P2_1/c", "share_of_atoms": 0.417, "formation_energy_eV_per_atom": -0.991, "structure_is_by_analogy": true}, {"formula": "La3Pt4Sn6", "space_group": "P2_1/m", "share_of_atoms": 0.217, "formation_energy_eV_per_atom": -0.992, "structure_is_by_analogy": true}, {"formula": "LaPtSn", "space_group": "P-62m", "share_of_atoms": 0.2, "formation_energy_eV_per_atom": -1.159, "structure_is_from": "the Materials Project"}, {"formula": "Ni3Sn2", "space_group": "Pnma", "share_of_atoms": 0.167, "formation_energy_eV_per_atom": -0.215, "structure_is_from": "the Materials Project"}], "energy_above_that_mixture_meV_per_atom": 19}, "notes_on_the_results": {"notes": ["No lower state came from starting with parallel or opposed spins."]}, "run_times": {"relaxation_and_ground_state": ["The learned potential PET-OMat, first guess at the structure, which DFT may not use (10 atoms): 10 s on 4 vCPUs (AMD EPYC).", "Our DFT code, r²SCAN single point, 8 runs: from 16 s (10 atoms, 144 k-points, light settings) to 63 s (20 atoms, 72 k-points, spin-polarised, light settings) on 4 vCPUs (AMD EPYC), summing to 4.5 min.", "Our DFT code, r²SCAN single point (20 atoms, 72 k-points, spin-polarised, light settings): 30 s on 16 vCPUs (AMD EPYC).", "Our DFT code, r²SCAN relaxation (10 atoms, 192 k-points, 5 steps): 16 s on 16 vCPUs (AMD EPYC).", "Our DFT code, r²SCAN single point with band energies (10 atoms, 196 k-points, bands at 121 k-points): 14 s on 16 vCPUs (AMD EPYC).", "Our DFT code, r²SCAN single point with density of states (10 atoms, 147 k-points, 1,176-point k-mesh for the density of states): 15 s on 16 vCPUs (AMD EPYC).", "Our DFT code, r²SCAN+SOC single point with density of states (10 atoms, 147 k-points, 1,176-point k-mesh for the density of states): 55 s on 16 vCPUs (AMD EPYC).", "Together these used 54 vCPU-minutes."]}}